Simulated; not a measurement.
{"formula": "Sr2Mg4Ge3Si", "space_group": "P-4m2", "property": "optical response and colour of a metal", "method": {"name": "r²SCAN", "program": "dft", "known_error": "In our tests on 21 metals, its reflectance near 633 nm missed the measured one by 4 percentage points in the median, but by 19 to 28 in copper, TiN and AuAl₂, and in an earlier test by 38 in VN."}, "notes": ["The spectrum is that of independent particles, without local fields or spin–orbit coupling. The free electrons' damping isn't calculated, but taken as 0.1 eV. The transitions between bands are smeared by 0.1 eV, and their lifetimes, which would smooth peaks and dips, are left out.", "A reflectance is a flat surface's at normal incidence, and the colour is that of its mirror reflection in daylight. They and ε are means over polarisations. The film is free-standing and has that mean ε, and the sunlight is AM1.5G. The sphere is far smaller than the wavelength, and a value for a range is a mean over photon energy. The dip is the lowest clear local minimum from 390 to 750 nm, and its place is only rough.", "The lowest plasmon is taken as the first energy at which ε₁ rises through zero with an ε₂ under 2, or under 5 if that zero is sharp. The strongest peak of energy loss can lie far higher."], "structure": {"cell": {"a": 4.528, "c": 11.324}, "sites": [["Sr", "2g", 0, 0.5, 0.2573], ["Mg", "1a", 0, 0, 0], ["Mg", "1b", 0.5, 0.5, 0], ["Mg", "2g", 0, 0.5, 0.6311], ["Ge", "1c", 0.5, 0.5, 0.5], ["Ge", "2g", 0, 0.5, 0.8617], ["Si", "1d", 0, 0, 0.5]], "relaxed_in": "r²SCAN", "starting_structure": "a calculated one from the Alexandria database"}, "values": {"unscreened_plasma_energy_of_free_electrons_eV": 4.44, "least_unscreened_plasma_energy_over_polarisations_eV": 0.7, "polarisation_of_plasmon_and_onset": "across c", "lowest_plasmon_eV": 1.68, "interband_onset_eV": null, "width_of_clear_window_above_plasmon_eV": 0.0, "reflectance_percent": {"450 nm": 49, "550 nm": 39, "633 nm": 33, "650 nm": 32}, "permittivity_at_633_nm": {"ε1": 12, "ε2": 8.1}, "dip_in_reflectance": {"wavelength_nm": 700, "reflectance_percent": 30}, "interband_ε2": {"0.5 eV": 22, "0.75 eV": 9.5, "1 eV": 7.2, "1.25 eV": 4.8, "1.5 eV": 3.7, "2 eV": 8.3, "3 eV": 21, "5 eV": 6.1}, "colour_CIELAB": {"L*": 69, "a*": -3, "b*": -11, "C*": 11}, "sunlight_absorbed_by_an_opaque_piece_percent": 49, "daylight_through_a_10_nm_film_percent": 31, "width_of_hyperbolic_range_eV": 1.22, "absorption_of_a_small_sphere_in_water_um2_per_um3": {"400 to 700 nm": 9.5, "700 to 1350 nm": 11}, "mean_interband_ε2_from_800_to_2500_nm": 8.1}, "ground_state": {"method": "r²SCAN", "program": "dft", "energy_above_hull_meV_per_atom": 58, "magnetic_order": "none"}, "notes_on_the_results": {"notes": ["The free electrons' plasma energy is 4.44 eV (5.4 across c and 0.7 along c). The plasmon is given for light polarised across c, where the crystal conducts best. With the transitions between bands, the lowest plasmon lies at 1.68 eV, where that polarisation's ε₁ rises through zero and ε₂, with the free electrons' part, is 3.9. With such a loss a zero counts only if its width is under a fifth of its energy, and this one's width is 0.31 eV. By axis, the lowest plasmons are: 1.68 eV across c and none under 8 eV along c.", "Up to 8 eV, the mean ε₂ of the transitions between bands has a local peak of 22 at 2.9 eV. For light polarised across c, the ε₂ of the transitions between bands is already over 1 at 0.3 eV, the lowest energy that is looked at, so no onset is given. It is over 1 at the plasmon, so no clear window, in which it would stay under 1, opens there.", "At 633 nm, by axis, ε is 4.6 + 5.3i across c and 26 + 14i along c. Depending on the polarisation, it reflects 25% across c and 49% along c, a contrast of 24 points.", "Between 0.5 and 5 eV, a small sphere of it in water absorbs with its most prominent peak at 1.56 eV, where its cross-section for each volume is 28 μm² per μm³ and ε is −3.1 + 4.0i for the polarisation that absorbs most. By 5 eV that cross-section has risen further, to 82. The sphere's plasmon needs ε₁ near −3.5 and a small ε₂.", "From 0.3 eV, the lowest energy that is looked at, to 1.52 eV the crystal is hyperbolic: ε₁ is negative for one polarisation and positive for another, and in both larger in size than ε₂. The loss matters least at 0.76 eV, where ε is −48 + 19i across c and 14 + 3.7i along c. Its upper end is set by the negative ε₁, and just beyond it ε is −3.9 + 4.1i across c."]}, "run_times": {"this_property": ["r²SCAN single point with independent-particle optics (10 atoms, 256 k-points, 128-point k-mesh for the optics, 131 bands, k·p interpolation between the k-points): 1.7 min on 4 vCPUs (AMD EPYC)."]}}